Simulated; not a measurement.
{"guest": "Sb", "face": "C54-TiSi₂(131)", "about": "Sb in place of Si, from the face inwards. That bears on whether it gathers at the face of a growing film of TiSi2, or is buried in it. The face was cut from the crystal with a = 4.81, b = 8.27, c = 8.54 Å, with Si and Ti outermost.", "method": "Plane-wave PAW DFT in VASP 6.6.1, with its usual datasets at 450 eV. rev-vdW-DF2 made the structures, from the proposals of the learned potential PET-MAD. RPBE, BEEF-vdW and r²SCAN+rVV10 are single points on those, with all lengths scaled to each one's own lattice. The face is an ideal one, in a small cell with no other defect, and energies are electronic unless they say otherwise. The slab is Ti20Si40, 9.8 Å thick with its lowest 18 atoms held, in a cell of 0.74 nm² by 23.3 Å. Its k-mesh is 3×2 shifted for structures and 4×4 shifted for energies, which are extrapolated from a Gaussian smearing of 0.2 eV, and have a dipole correction. The slab's runs have no spin, and each state was tested for a magnet from one start in rev-vdW-DF2. Against rev-vdW-DF2's, lengths are +0.7% in RPBE, -0.1% in BEEF-vdW, -0.4% in r²SCAN+rVV10. The guest is counted from SbH3 less 3/2 H2, in the gas, and the atom that it replaces from solid Si, which needn't be in equilibrium with this compound.", "search": "One Si atom was replaced in each of 4 of its planes. At each site, PET-MAD relaxed 32 starts up to 1.5 Å off the site, and DFT the lowest one or two that stayed within 2.4 Å of it and left the other atoms on theirs. Any structure in which whole planes of the film had slid was set aside, even if lower, since these values are for the unfaulted film. The guest may be lower between the atoms, on top of the face, or where a neighbour has filled the site, none of which is sought here, and nor is any barrier.", "known_errors": ["Our check against measurements, mostly quoted ones, had only lone atoms in pure metals, with no halogen and only two on a lattice site. It added the interstitials' zero-point energies. For the deepest H's energy against the enthalpy of solution in the bulk, in 14 cases (H), rev-vdW-DF2 was off by a mean 0.11 eV (24% of their mean size), and by 21% in the changes between them, which met our mark. The first figure is 42% in RPBE, 52% in BEEF-vdW and 23% in r²SCAN+rVV10. For the face's state against the deepest, beside the enthalpy of segregation, in 15 cases (C, S, Si and H), rev-vdW-DF2 was off by a mean 0.29 eV (23% of their mean size), and by 56% in the changes between them, which missed our mark. The first figure is 25% in RPBE, 25% in BEEF-vdW and 30% in r²SCAN+rVV10. Those on a lattice site were off by 0.70 eV (50%) and 0.75 eV (79%), against measurements that we had marked beforehand as weak.", "In random samples, the differences between a case's states and tops moved by a mean 0.01 eV (1% of their mean size) and at most 0.10 eV, in 174 cases, with two more k-points each way in rev-vdW-DF2. Lone atoms' formation energies then moved by a mean 0.01 eV (1% of their mean size) and at most 0.14 eV, in 171 cases. The Bader charges' grid wasn't tested.", "Our DFT code, a second code with its own datasets, differed on the energies between states and tops by a mean 0.02 eV (1% of their mean size) and at most 0.14 eV, in 122 cases, and in r²SCAN+rVV10 by a mean 0.02 eV (1% of their mean size) and at most 0.15 eV, in 122 cases. It didn't repeat the formation energies.", "On lattice sites, a larger slab moved those differences in rev-vdW-DF2 by a mean 0.11 eV (13% of their mean size) and at most 0.53 eV, in 18 cases, and the formation energies by a mean 0.09 eV (5% of their mean size) and at most 0.59 eV, in 20 cases.", "Between the atoms, a larger slab moved those differences in rev-vdW-DF2 by a mean 0.08 eV (4% of their mean size) and at most 0.37 eV, in 9 cases, and the formation energies by a mean 0.05 eV (4% of their mean size) and at most 0.20 eV, in 9 cases.", "With three times the starts, on the same potential, 1 of 119 states and 1 of 15 tops were new or over 0.05 eV lower."], "sites": [{"site_under_the_outermost_atoms_Å": 0.0, "the_guest_lies": "in the site", "formation_energy_eV": {"rev-vdW-DF2": -1.91, "RPBE": -1.43, "BEEF-vdW": -1.76, "r²SCAN+rVV10": -1.89, "range": "0.48 eV, 27% of their mean size", "signs": "agree"}, "energy_over_that_at_4.6_Å_eV": {"rev-vdW-DF2": -1.51, "RPBE": -1.55, "BEEF-vdW": -1.63, "r²SCAN+rVV10": -1.59, "range": "0.12 eV, 8% of their mean size", "signs": "agree"}, "in_rev-vdW-DF2": {"move_off_the_site_Å": 0.59, "height_over_the_clean_face's_outermost_atoms_Å": 0.59, "nearest_neighbours_Å": {"Ti": [2.72, 2.79, 2.93, 3.11], "Si": [2.84, 2.95, 3.24, 3.32]}, "bader_charge_e": -0.59, "largest_move_of_a_film_atom_Å": 0.22, "it_and_its_neighbours_Å": "Sb 0.00 0.00 0.59; Ti 0.80 2.30 -0.62; Ti -1.29 -2.16 -0.62; Si 1.40 -2.15 -0.64; Ti 2.85 -0.10 -0.08; Si -2.86 0.00 -0.15; Ti -1.26 0.55 -2.21; Si -1.92 2.35 -0.54; Si 1.47 0.55 -2.34"}}, {"site_under_the_outermost_atoms_Å": 0.5, "the_guest_lies": "in the site", "formation_energy_eV": {"rev-vdW-DF2": -1.34, "RPBE": -0.86, "BEEF-vdW": -1.13, "r²SCAN+rVV10": -1.3, "range": "0.48 eV, 41% of their mean size", "signs": "agree"}, "energy_over_that_at_4.6_Å_eV": {"rev-vdW-DF2": -0.93, "RPBE": -0.98, "BEEF-vdW": -1.0, "r²SCAN+rVV10": -1.0, "range": "0.07 eV, 7% of their mean size", "signs": "agree"}, "in_rev-vdW-DF2": {"move_off_the_site_Å": 0.6, "height_over_the_clean_face's_outermost_atoms_Å": 0.05, "nearest_neighbours_Å": {"Si": [2.66, 2.71, 3.07, 3.07], "Ti": [2.71, 2.81, 2.88, 3.21]}, "bader_charge_e": -0.4, "largest_move_of_a_film_atom_Å": 0.36, "it_and_its_neighbours_Å": "Sb 0.00 0.00 0.05; Si -0.89 -2.50 0.20; Ti -1.58 2.20 -0.05; Si 1.47 2.28 -0.04; Ti 2.73 0.07 -0.61; Ti 0.62 -1.65 -2.24; Si 2.04 -2.29 -0.03; Si -3.00 0.12 -0.59; Ti -1.41 0.70 -2.75"}}, {"site_under_the_outermost_atoms_Å": 2.8, "the_guest_lies": "in the site", "formation_energy_eV": {"rev-vdW-DF2": -0.34, "RPBE": 0.2, "BEEF-vdW": -0.05, "r²SCAN+rVV10": -0.21, "range": "0.54 eV, 270% of their mean size", "signs": "differ"}, "energy_over_that_at_4.6_Å_eV": {"rev-vdW-DF2": 0.07, "RPBE": 0.07, "BEEF-vdW": 0.08, "r²SCAN+rVV10": 0.09, "range": "0.02 eV, of values near zero", "signs": "agree"}, "in_rev-vdW-DF2": {"move_off_the_site_Å": 0.05, "height_over_the_clean_face's_outermost_atoms_Å": -2.77, "nearest_neighbours_Å": {"Ti": [2.64, 2.66, 2.75, 2.78, 2.88], "Si": [2.65, 2.69, 2.86, 2.89, 2.92, 3.21]}, "bader_charge_e": -0.49, "largest_move_of_a_film_atom_Å": 0.32, "it_and_its_neighbours_Å": "Sb 0.00 0.00 -2.77; Ti 0.68 -1.75 -4.63; Si 1.44 2.17 -2.26; Ti -1.46 2.16 -2.26; Si -0.84 -2.49 -2.19; Ti -1.45 -0.64 -0.52; Ti 2.78 0.03 -2.78; Si 1.27 -0.60 -0.28; Ti -1.41 0.68 -5.18; Si -2.89 0.07 -2.86; Si 1.39 0.67 -5.25; Si 2.07 -2.37 -2.16"}}, {"site_under_the_outermost_atoms_Å": 4.6, "the_guest_lies": "in the site", "formation_energy_eV": {"rev-vdW-DF2": -0.41, "RPBE": 0.12, "BEEF-vdW": -0.13, "r²SCAN+rVV10": -0.29, "range": "0.53 eV, 223% of their mean size", "signs": "differ"}, "in_rev-vdW-DF2": {"move_off_the_site_Å": 0.06, "height_over_the_clean_face's_outermost_atoms_Å": -4.52, "nearest_neighbours_Å": {"Ti": [2.62, 2.63, 2.78, 2.79, 2.85], "Si": [2.71, 2.71, 2.82, 2.88, 2.92]}, "bader_charge_e": -0.49, "largest_move_of_a_film_atom_Å": 0.24, "it_and_its_neighbours_Å": "Sb 0.00 0.00 -4.52; Ti 0.71 2.44 -5.18; Ti -1.43 -2.10 -5.17; Si 1.48 -2.17 -5.19; Si -0.80 1.82 -2.68; Ti 2.78 -0.02 -4.54; Ti -1.43 -0.62 -2.20; Si 1.37 -0.69 -2.16; Ti -1.41 0.65 -6.91; Si -2.88 0.00 -4.58; Si 1.38 0.68 -7.01"}}], "run_times": ["rev-vdW-DF2 single points on a crystal at several volumes in VASP, 2 runs (2 to 6 atoms): 395 to 784 s each on 16 vCPUs (AMD EPYC).", "RPBE single points on a crystal at several volumes in VASP, 2 runs (2 to 6 atoms): 23 to 281 s each on 16 vCPUs (AMD EPYC).", "BEEF-vdW single points on a crystal at several volumes in VASP, 2 runs (2 to 6 atoms): 395 to 917 s each on 16 vCPUs (AMD EPYC).", "r²SCAN+rVV10 single points on a crystal at several volumes in VASP, 2 runs (2 to 6 atoms): 367 to 1,004 s each on 16 vCPUs (AMD EPYC).", "a search with the learned potential PET-MAD, 5 runs (60 atoms): 36 to 105 s each on 16 vCPUs (AMD EPYC, Intel Xeon).", "rev-vdW-DF2 relaxation of a slab in VASP, with the learned potential PET-MAD choosing the steps, 8 runs (60 atoms): 675 to 2,339 s each on 16 vCPUs (AMD EPYC, Intel Xeon).", "rev-vdW-DF2 single point on a slab in VASP, with Bader's charges by critic2, 5 runs (60 atoms): 576 to 1,191 s each on 16 vCPUs (AMD EPYC, Intel Xeon).", "RPBE, BEEF-vdW and r²SCAN+rVV10 single points on a slab in VASP, 5 runs (60 atoms): 2,307 to 11,409 s each on 16 vCPUs (AMD EPYC).", "rev-vdW-DF2 test for spin in VASP, 5 runs (60 atoms): 1,184 to 3,835 s each on 16 vCPUs (AMD EPYC, Intel Xeon).", "rev-vdW-DF2 relaxation of a molecule, and its single points in four functionals, in VASP, 2 runs (2 to 4 atoms): 132 to 213 s each on 16 vCPUs (AMD EPYC)."]}